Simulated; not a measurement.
{"formula": "HoRu2SiC", "space_group": "Cmcm", "property": "optical response and colour of a metal", "method": {"name": "r²SCAN", "program": "our DFT code", "known_error": "In our tests on 21 metals, its reflectance near 633 nm missed the measured one by 4 percentage points in the median, but by 19 to 28 in copper, TiN and AuAl₂, and in an earlier test by 38 in VN."}, "notes": ["The spectrum is that of independent particles, without local fields or spin–orbit coupling. The free electrons' damping isn't calculated, but taken as 0.1 eV. The transitions between bands are smeared by 0.1 eV, and their lifetimes, which would smooth peaks and dips, are left out.", "A reflectance is a flat surface's at normal incidence, and the colour is that of its mirror reflection in daylight. They and ε are means over polarisations. The film is free-standing and has that mean ε, and the sunlight is AM1.5G. The sphere is far smaller than the wavelength, and a value for a range is a mean over photon energy.", "The 4f electrons of Ho are held in the core, so every transition from or to them is missing.", "The lowest plasmon is taken as the first energy at which ε₁ rises through zero with an ε₂ under 2, or under 5 if that zero is sharp. The strongest peak of energy loss can lie far higher. Over 8 eV ε₁ often grazes zero, so the plasmon can be many eV wide, and another zero could have counted. Its energy hasn't been tested against measurement.", "The remaining notes are on the crystal's structure and ground state.", "Ho is calculated as trivalent, with its 4f electrons held in the core, so their moment and levels are left out. Its PAW file is pslibrary's, regenerated with an added f projector that was set by agreement with VASP."], "values": {"unscreened_plasma_energy_of_free_electrons_eV": 3.48, "least_unscreened_plasma_energy_over_polarisations_eV": 2.94, "polarisation_of_plasmon_and_onset": "along c", "lowest_plasmon_eV": 19.09, "interband_onset_eV": null, "reflectance_percent": {"450 nm": 45, "550 nm": 49, "633 nm": 49, "650 nm": 49}, "permittivity_at_633_nm": {"ε1": 3.6, "ε2": 19}, "interband_ε2": {"0.5 eV": 63, "0.75 eV": 36, "1 eV": 28, "1.25 eV": 21, "1.5 eV": 18, "2 eV": 18, "3 eV": 16, "5 eV": 8.4}, "colour_CIELAB": {"L*": 75, "a*": -2, "b*": 3, "C*": 3}, "sunlight_absorbed_by_an_opaque_piece_percent": 47, "daylight_through_a_10_nm_film_percent": 25, "width_of_hyperbolic_range_eV": 0.0, "absorption_of_a_small_sphere_in_water_um2_per_um3": {"400 to 700 nm": 14, "700 to 1350 nm": 6.9}, "mean_interband_ε2_from_800_to_2500_nm": 30}, "structure": {"cell": {"a": 3.772, "b": 11.056, "c": 7.097}, "sites": [["Ho", "4c", 0, 0.4524, 0.25], ["Ru", "8f", 0, 0.1637, 0.0565], ["Si", "4c", 0, 0.7309, 0.25], ["C", "4a", 0, 0, 0]], "relaxed_in": "r²SCAN", "starting_structure": "a calculated one from the Materials Project"}, "ground_state": {"method": "r²SCAN", "program": "our DFT code", "energy_above_hull_meV_per_atom": 0, "magnetic_order_without_4f_moments": "none"}, "notes_on_the_results": {"notes": ["The free electrons' plasma energy is 3.48 eV (3.5 along a, 2.9 along b and 4.0 along c). The plasmon is given for light polarised along c, where the crystal conducts best. That polarisation's ε₁ first rises through zero at 1.43 eV, but with an ε₂ of 9.8 that is too damped to count as a plasmon. The lowest zero that is sharp, or has little loss, is the plasmon at 19.09 eV.", "For light polarised along c, the ε₂ of the transitions between bands is already over 1 at 0.3 eV, the lowest energy that is looked at, so no onset is given. A clear window, in which it stays under 1 just above the plasmon, is looked for only where the plasmon lies under 5 eV.", "At 633 nm, by axis, ε is 5.1 + 15i along a, 0.59 + 26i along b and 5.0 + 15i along c. Depending on the polarisation, it reflects 44% along a, 58% along b and 44% along c, a contrast of 14 points.", "Between 0.5 and 5 eV, a small sphere of it in water absorbs with its most prominent peak at 1.41 eV, where its cross-section for each volume is 9.1 μm² per μm³ and ε is −0.57 + 9.9i for the polarisation that absorbs most. By 5 eV that cross-section has risen further, to 53. The sphere's plasmon needs ε₁ near −3.5 and a small ε₂.", "From 5.46 eV to 8 eV, the highest that is looked at, ε₁ is negative for one polarisation and positive for another, and that is the widest of several such stretches. But to count as hyperbolic it has to be larger in size than ε₂ in both, and no such range is 0.05 eV wide. Within that stretch it comes nearest at 7.84 eV, where ε is 1.1 + 5.2i along a, −0.76 + 6.2i along b and −1.2 + 5.5i along c."]}, "run_times": {"this_property": ["Our DFT code, r²SCAN single point with independent-particle optics (10 atoms, 384 k-points, 76 empty bands): 13 min on 4 vCPUs (AMD EPYC)."]}}